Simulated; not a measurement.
{"formula": "W3Se2S4", "space_group": "P3m1", "property": "phonon spectrum", "method": {"name": "harmonic phonons by finite displacements in r²SCAN+rVV10", "program": "Our DFT code for the forces and phonopy 4.13 for the interpolation, with our own scripts for the force constants and sums", "known_error": "In our tests of r²SCAN, 11 of 136 crystals with a measured structure had an imaginary mode, and in 7 crystals whose lowest mode was at 20i to 73i cm⁻¹, VASP's lay within 9 cm⁻¹ of it."}, "notes": ["The force constants are from frozen waves at 8 distinct wavevectors, on a superlattice that is at least 11 Å across.", "The LO–TO splitting is from Born charges and ε∞ found by perturbation theory in our DFT code with r²SCAN.", "The zone's boundary is listed only where a wave doubles the cell.", "The dispersion's lines are in the reciprocal axes of the conventional cell, and run from Γ up to the wave that doubles the primitive cell. A point with * is interpolated, which is least sure for the lowest branches, and can make a real mode imaginary. At ζ = 0 the longitudinal modes have their shift for that direction.", "A negative frequency is an imaginary one.", "The values leave out spin–orbit coupling.", "The remaining notes are on the crystal's structure and ground state.", "With spin–orbit coupling a gap in r²SCAN+rVV10 is usually too narrow, so it needn't be nearer the real one than the gap without."], "caution": "Some of these results are doubtful; see the notes after them.", "structure": {"cell": {"a": 3.21, "c": 19.662}, "sites": [["W", "1a", 0, 0, 0], ["W", "1a", 0, 0, 0.3569], ["W", "1b", "1/3", "2/3", 0.6729], ["Se", "1b", "1/3", "2/3", 0.0864], ["Se", "1b", "1/3", "2/3", 0.9136], ["S", "1a", 0, 0, 0.5941], ["S", "1a", 0, 0, 0.7517], ["S", "1b", "1/3", "2/3", 0.2781], ["S", "1b", "1/3", "2/3", 0.4357]], "relaxed_in": "r²SCAN+rVV10", "starting_structure": "a calculated one from the Alexandria database"}, "values": {"has_imaginary_modes": true, "most_imaginary_frequency_cm-1": -9, "most_imaginary_at": "A", "highest_frequency_cm-1": 435, "optical_frequencies_at_gamma_cm-1": [4, 4, 21, 21, 31, 37, 177, 177, 253, 253, 255, 292, 292, 293, 293, 317, 350, 350, 350, 350, 420, 423, 432, 435], "frequencies_at_zone_boundary_cm-1": {"A": [-9, -9, 11, 11, 18, 20, 20, 20, 40, 177, 177, 253, 253, 255, 292, 292, 293, 293, 317, 350, 350, 350, 350, 420, 423, 433, 435], "M": [106, 128, 129, 133, 134, 141, 144, 172, 173, 200, 222, 244, 250, 271, 273, 317, 319, 335, 336, 339, 343, 365, 366, 367, 368, 405, 406], "L": [106, 128, 129, 133, 134, 141, 144, 172, 173, 200, 222, 244, 250, 271, 273, 317, 319, 335, 336, 339, 343, 365, 366, 367, 368, 405, 406]}, "dispersion_cm-1": {"(ζ, 0, 0)": {"ζ = 0": [0, 0, 0, 4, 4, 21, 21, 31, 37, 177, 177, 253, 254, 255, 292, 292, 293, 293, 317, 350, 350, 350, 350, 420, 423, 432, 435], "ζ = 1/4*": [70, 80, 82, 86, 97, 99, 120, 137, 138, 190, 217, 230, 253, 273, 289, 305, 307, 332, 333, 343, 344, 351, 352, 389, 391, 411, 414], "ζ = 1/2": [106, 128, 129, 133, 134, 141, 144, 172, 173, 200, 222, 244, 250, 271, 273, 317, 319, 335, 336, 339, 343, 365, 366, 367, 368, 405, 406]}, "(ζ, ζ, 0)": {"ζ = 0": [0, 0, 0, 4, 4, 21, 21, 31, 37, 177, 177, 253, 254, 255, 292, 292, 293, 293, 317, 350, 350, 350, 350, 420, 423, 432, 435], "ζ = 1/3": [105, 136, 141, 141, 148, 150, 155, 180, 181, 213, 225, 229, 262, 263, 267, 330, 331, 347, 348, 348, 349, 352, 354, 355, 356, 393, 394], "ζ = 1/2": [106, 128, 129, 133, 134, 141, 144, 172, 173, 200, 222, 244, 250, 271, 273, 317, 319, 335, 336, 339, 343, 365, 366, 367, 368, 405, 406]}, "(0, 0, ζ)": {"ζ = 0": [0, 0, 0, 4, 4, 21, 21, 31, 37, 177, 177, 253, 253, 255, 292, 292, 293, 293, 317, 350, 350, 350, 350, 420, 423, 433, 435], "ζ = 1/4*": [-8, -8, 10, 10, 10, 21, 21, 27, 39, 177, 177, 253, 253, 255, 292, 292, 293, 293, 317, 350, 350, 350, 350, 420, 423, 433, 435], "ζ = 1/2": [-9, -9, 11, 11, 18, 20, 20, 20, 40, 177, 177, 253, 253, 255, 292, 292, 293, 293, 317, 350, 350, 350, 350, 420, 423, 433, 435]}}, "density_of_states": {"bin_width_cm-1": 25, "percent_of_modes": [0, 2, 2, 4, 8, 12, 5, 3, 4, 5, 10, 2, 6, 16, 11, 3, 7, 0], "percent_imaginary": "<0.1"}, "mean_frequency_cm-1": null, "zero_point_energy_meV_per_atom": null, "vibrational_entropy_J_per_K_mol_atoms": null, "isochoric_heat_capacity_J_per_K_mol_atoms": null}, "ground_state": {"method": "r²SCAN+rVV10", "program": "our DFT code", "energy_above_hull_meV_per_atom": 20, "magnetic_order": "none"}, "notes_on_the_results": {"notes": ["There are imaginary modes at 1 of the 8 wavevectors that were calculated. The lowest calculated mode is 9i cm⁻¹ at A. It has 66% of its kinetic energy on W, 19% on Se and 15% on S, and moves the atoms mostly perpendicular to c. So the crystal would probably distort at 0 K, unless zero-point motion prevents it. Heat can make such a structure stable, which harmonic phonons can't show.", "The optical frequencies at Γ are without the shift of the longitudinal modes, which takes none above the highest.", "The sums over the modes don't count as values, since they need every mode to be real. With every imaginary mode taken as a real one of the same size, the sums over the zone give a mean frequency of 252 cm⁻¹, a zero-point energy of 46.8 meV per atom, and at 298 K an entropy of 25.1 and a heat capacity of 21.7 J/(K·mol of atoms).", "The remaining notes are on the crystal's structure and ground state.", "At its size, the gap in r²SCAN+rVV10 is typically 20 to 40% too narrow, by our tests, and can be under half the real one."]}, "run_times": {"this_property": ["Our DFT code, r²SCAN+rVV10 single point (9 atoms, 216 k-points): 22 s on 4 vCPUs (AMD EPYC).", "Our DFT code, r²SCAN+rVV10 single point, 106 runs: from 14 s (9 atoms, 216 k-points) to 93 s (54 atoms, 36 k-points) on 16 vCPUs, summing to 72 min.", "Our DFT code, r²SCAN DFPT permittivity and Born charges with their ground state (9 atoms, 200 k-points, further k-points of its own for the field's response): 30 s on 16 vCPUs (AMD EPYC).", "phonopy, phonon spectrum and thermal properties from given force constants (9 atoms): 3 s on 4 vCPUs (AMD EPYC).", "phonopy, phonon density of states from given force constants (9 atoms): 3 s on 4 vCPUs (AMD EPYC).", "phonopy, phonon dispersion from given force constants (9 atoms): 2 s on 4 vCPUs (AMD EPYC).", "Together these used 19 vCPU-hours."]}}